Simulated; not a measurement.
{"formula": "ZnGa2O4", "space_group": "Fd-3m", "property": "the elastic constants, and the bulk, shear and Young's moduli", "method": {"name": "small strains, starting from the crystal as relaxed in LDA", "program": "our DFT code", "run_in": "LDA", "as_run": ["Our DFT code strained the relaxed crystal, in LDA."], "in_general": "The cell is strained slightly along each independent direction, its atoms are relaxed, and the elastic constants are read from the stresses, in the ground state's own method and magnetic order. The moduli are Hill's means for a dense polycrystal at 0 K. They say how a perfect crystal gives at first, and nothing of when it yields or breaks. Our DFT code, VASP or ABINIT gives the forces and stresses, and our own scripts fit the constants to them. Outside our DFT code they also relax the atoms, and they correct VASP's stress for its cutoff."}, "notes": ["Our DFT code strained the relaxed crystal, in LDA."], "values": {"bulk_modulus_in_GPa": 205, "shear_modulus_in_GPa": 88, "Young's_modulus_in_GPa": 232}, "structure": {"origin_choice": 2, "cell": {"a": 8.247}, "sites": [["Zn", "8a", 0.125, 0.125, 0.125], ["Ga", "16d", 0.5, 0.5, 0.5], ["O", "32e", 0.2611, 0.2611, 0.2611]], "relaxed_in": "LDA", "starting_structure": "a calculated one from the Materials Project"}, "notes_on_the_results": {"notes": ["Elastic constants in GPa (atoms relaxed under strains of about 1%): C₁₁ = 282, C₁₂ = 166, C₄₄ = 117.", "A polycrystal, by Hill's mean: bulk modulus 205 GPa, shear modulus 88.3 GPa, Young's modulus 232 GPa, Poisson's ratio 0.31."]}, "run_times": {"this_calculation": ["Our DFT code, LDA relaxation in a fixed cell for the elastic constants, 2 runs (14 atoms, 5×5×5 k-mesh): 19 s (5 steps) and 25 s (4 steps) on 4 vCPUs (Intel Xeon)."]}}